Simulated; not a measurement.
{"formula": "C7H4AgNO5", "space_group": "P2_1/c", "property": "electric field gradients and quadrupole couplings", "method": {"name": "r²SCAN+rVV10", "program": "dft", "known_error": "In our tests on 74 crystals, 83 quadrupole couplings of various elements lay typically 10% from the measured ones, and within 25% four times in five, though small ones can be far off."}, "notes": ["The gradients are for atoms at rest. Vzz is the tensor's principal value of largest size. A coupling is the size of eQVzz/h, for the isotope's tabulated quadrupole moment Q (Stone, IAEA, INDC(NDS)-0833, 2021). A site's number counts its element's sites in the structure's order.", "Our tests had no ²H, and no ¹⁴N in a molecule. Where water or a CH₃, NH₃ or NH₄ group turns, a measured coupling is an average, and can be far smaller.", "The remaining notes are on the crystal's structure and ground state.", "r²SCAN+rVV10 puts Cu's and Ag's filled d levels too high, so such a compound's gap is typically 0.6 to 1.1 eV too narrow, and can close."], "caution": "Some of these results are doubtful; see the notes after them.", "values": {"sites": {"Ag": {"Vzz_1e21_V_per_m2": -12.1, "asymmetry": 0.62}, "C1": {"Vzz_1e21_V_per_m2": 3.53, "asymmetry": 0.22}, "C2": {"Vzz_1e21_V_per_m2": -1.4, "asymmetry": 0.94}, "C3": {"Vzz_1e21_V_per_m2": 3.49, "asymmetry": 0.53}, "C4": {"Vzz_1e21_V_per_m2": 3.02, "asymmetry": 0.43}, "C5": {"Vzz_1e21_V_per_m2": 2.25, "asymmetry": 0.22}, "C6": {"Vzz_1e21_V_per_m2": -3.47, "asymmetry": 0.07}, "C7": {"Vzz_1e21_V_per_m2": -3.25, "asymmetry": 0.38}, "O1": {"Vzz_1e21_V_per_m2": -22.4, "asymmetry": 0.64, "isotope": "17O", "quadrupole_coupling_size_MHz": 13.9, "highest_NQR_line_MHz": 3.89}, "O2": {"Vzz_1e21_V_per_m2": 10.8, "asymmetry": 0.66, "isotope": "17O", "quadrupole_coupling_size_MHz": 6.68, "highest_NQR_line_MHz": 1.87}, "O3": {"Vzz_1e21_V_per_m2": -22.7, "asymmetry": 0.58, "isotope": "17O", "quadrupole_coupling_size_MHz": 14.0, "highest_NQR_line_MHz": 3.98}, "O4": {"Vzz_1e21_V_per_m2": -10.6, "asymmetry": 0.85, "isotope": "17O", "quadrupole_coupling_size_MHz": 6.59, "highest_NQR_line_MHz": 1.79}, "O5": {"Vzz_1e21_V_per_m2": 13.1, "asymmetry": 0.7, "isotope": "17O", "quadrupole_coupling_size_MHz": 8.12, "highest_NQR_line_MHz": 2.26}, "N": {"Vzz_1e21_V_per_m2": -2.28, "asymmetry": 0.01, "Vzz_axis": "at 61° to its shortest bond (to O)", "isotope": "14N", "quadrupole_coupling_size_MHz": 1.13, "highest_NQR_line_MHz": 0.85}, "H1": {"Vzz_1e21_V_per_m2": 2.77, "asymmetry": 0.05, "isotope": "2H", "quadrupole_coupling_size_MHz": 0.192, "highest_NQR_line_MHz": 0.146}, "H2": {"Vzz_1e21_V_per_m2": 2.83, "asymmetry": 0.07, "isotope": "2H", "quadrupole_coupling_size_MHz": 0.196, "highest_NQR_line_MHz": 0.15}, "H3": {"Vzz_1e21_V_per_m2": 2.83, "asymmetry": 0.04, "isotope": "2H", "quadrupole_coupling_size_MHz": 0.195, "highest_NQR_line_MHz": 0.149}, "H4": {"Vzz_1e21_V_per_m2": 2.18, "asymmetry": 0.24, "isotope": "2H", "quadrupole_coupling_size_MHz": 0.151, "highest_NQR_line_MHz": 0.122}}}, "structure": {"cell": {"a": 3.467, "b": 31.177, "c": 7.342, "beta": 114.22}, "sites": [["Ag", "4e", 0.1764, 0.0267, 0.3895], ["C", "4e", 0.0646, 0.6469, 0.6554], ["C", "4e", 0.054, 0.1041, 0.8944], ["C", "4e", 0.1611, 0.569, 0.7475], ["C", "4e", 0.132, 0.1797, 0.977], ["C", "4e", 0.4205, 0.6271, 0.2824], ["C", "4e", 0.3815, 0.0947, 0.082], ["C", "4e", 0.4486, 0.1688, 0.161], ["O", "4e", -0.018, 0.1936, 0.4523], ["O", "4e", -0.0107, 0.031, 0.8043], ["O", "4e", 0.4903, 0.739, 0.2325], ["O", "4e", 0.4728, 0.5777, 0.9064], ["O", "4e", 0.4899, 0.5537, 0.3653], ["N", "4e", 0.3373, 0.7031, 0.1955], ["H", "4e", 0.0432, 0.2129, 0.9396], ["H", "4e", 0.1707, 0.6201, 0.1378], ["H", "4e", 0.3152, 0.654, 0.7997], ["H", "4e", 0.3313, 0.036, 0.0128]], "relaxed_in": "r²SCAN+rVV10", "starting_structure": "a measured one from the Crystallography Open Database"}, "ground_state": {"method": "r²SCAN+rVV10", "program": "dft", "energy_above_hull_meV_per_atom": 382, "magnetic_order": "none"}, "notes_on_the_results": {"notes": ["Among the atoms of N, Vzz lies along 2 different directions.", "By Löwdin's projections, N's p orbital along the axis of Vzz holds 1.13 electrons, and the two across it 1.06 each on average. These counts move charge from anions to cations, so they compare only between sites with like neighbours, and to about 0.03 electron. In our tests an imbalance of under 0.2 electron followed the gradient poorly.", "Where the asymmetry is near 1, Vzz's sign and axis say little.", "The remaining notes are on the crystal's structure and ground state.", "The crystal's relaxation moved far from the starting structure.", "Its volume ends 6% smaller than in the measured structure from which it began. The calculation leaves out thermal and zero-point expansion."]}, "run_times": {"this_property": ["r²SCAN+rVV10 single point with electric field gradients (72 atoms, 60 k-points): 37 s on 16 vCPUs (AMD EPYC).", "r²SCAN+rVV10 single point (72 atoms, 60 k-points): 59 s on 16 vCPUs (AMD EPYC).", "Together these used 26 vCPU-minutes."]}}